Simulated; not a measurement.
{"formula": "Mn2TiO6", "space_group": "P-31m", "property": "effective masses", "method": {"name": "r²SCAN+U without spin–orbit coupling or phonons, as the bare bands' conductivity masses, averaged over each edge's carriers at 300 K", "program": "The DFT code and BoltzTraP2 26.3.1", "known_error": "We have no test on magnets, whose masses depend strongly on the functional and the U."}, "notes": ["A carrier's mass is the harmonic mean over directions.", "The distance to the next band is the least at one k-point, among the states within 0.1 eV of the edge.", "The moments are held in their order, which a real crystal may have lost at 300 K. Another order, even of nearly the same energy, can halve or double a heavy mass.", "These masses can depend strongly on the U, and with the same U two codes differed by a quarter in one of our tests. Real carriers in such a crystal may hop as small polarons, which are left out.", "The remaining notes are on the crystal's structure and ground state.", "In our tests on oxides, the gap in r²SCAN with a U missed measured ones by 0.5 eV on average, and was about as often too wide as too narrow.", "r²SCAN+U can choose the wrong magnetic order, or give one to a crystal that really has none."], "structure": {"cell": {"a": 4.78, "c": 4.326}, "sites": [["Mn", "2c", "1/3", "2/3", 0], ["Ti", "1b", 0, 0, 0.5], ["O", "6k", 0.3402, 0, 0.2388]], "relaxed_in": "r²SCAN+U (U = 1.7 eV on Mn and 1.4 eV on Ti)", "starting_structure": "a calculated one from the Open Quantum Materials Database"}, "values": {"electron_mass_mₑ": 1.6, "electron_masses_by_direction_mₑ": {"in the ab plane": 1.9, "along c": 1.2}, "electron_density_of_states_mass_mₑ": 4.3, "effective_density_of_conduction_states_at_300_K_per_cm3": 2.2e+20, "distance_to_the_next_conduction_band_of_its_spin_eV": 0.0, "hole_mass_mₑ": 2.1, "hole_masses_by_direction_mₑ": {"in the ab plane": 3.2, "along c": 1.2}, "hole_density_of_states_mass_mₑ": 8.5, "effective_density_of_valence_states_at_300_K_per_cm3": 6.2e+20, "distance_to_the_next_valence_band_of_its_spin_eV": 0.0}, "ground_state": {"method": "r²SCAN+U", "program": "dft", "energy_above_hull_meV_per_atom": 27, "magnetic_order": "antiferromagnetic"}, "notes_on_the_results": {"notes": ["The magnetic cell is twice as large as the crystal's primitive cell. That folds the bands, so the next band can be the same one, brought from another wavevector."]}, "run_times": {"this_property": ["r²SCAN+U single point with band energies, 6 runs (18 atoms, 320 k-points, spin-polarised): from 15 s (bands at 50 k-points) to 34 s (bands at 320 k-points) on 16 vCPUs (AMD EPYC), summing to 2.5 min.", "BoltzTraP2, band interpolation and Boltzmann transport (18 atoms, 16 bands, 611 irreducible k-points): 49 s on 4 vCPUs (Intel Xeon).", "Together these used 44 vCPU-minutes."]}}